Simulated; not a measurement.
{"formula": "Hg5TeSe4", "space_group": "P3m1", "property": "a calculation that gave no result", "of": {"calculation": "the study of a defect", "settings": {"put": "vacancy", "on": "Se", "light": true}}, "method": {"name": "the study of a defect, for the crystal as relaxed in r²SCAN+rVV10", "program": "dft"}, "caution": "The crystal's structure or ground state is in some doubt; see the notes after the results.", "structure": {"cell": {"a": 4.396, "c": 36.018}, "sites": [["Hg", "1a", 0, 0, 0], ["Hg", "1a", 0, 0, 0.1952], ["Hg", "1a", 0, 0, 0.3903], ["Hg", "1a", 0, 0, 0.586], ["Hg", "1a", 0, 0, 0.7934], ["Hg", "1b", "1/3", "2/3", 0.0976], ["Hg", "1b", "1/3", "2/3", 0.2927], ["Hg", "1b", "1/3", "2/3", 0.4878], ["Hg", "1b", "1/3", "2/3", 0.6958], ["Hg", "1b", "1/3", "2/3", 0.903], ["Te", "1a", 0, 0, 0.6645], ["Te", "1a", 0, 0, 0.8717], ["Se", "1a", 0, 0, 0.0741], ["Se", "1a", 0, 0, 0.2693], ["Se", "1a", 0, 0, 0.4646], ["Se", "1b", "1/3", "2/3", 0.1717], ["Se", "1b", "1/3", "2/3", 0.367], ["Se", "1b", "1/3", "2/3", 0.5622], ["Se", "1b", "1/3", "2/3", 0.7693], ["Se", "1b", "1/3", "2/3", 0.9764]], "relaxed_in": "r²SCAN+rVV10", "starting_structure": "a calculated one from the Alexandria database"}, "ground_state": {"method": "r²SCAN+rVV10", "program": "dft", "energy_above_hull_meV_per_atom": 34, "magnetic_order": "none"}, "notes_on_the_results": {"notes": ["The crystal has no gap in HSE06, so its defects have no levels.", "The remaining notes are on the crystal's structure and ground state.", "The ground state's bands, in r²SCAN+rVV10, touch or overlap only slightly, and that functional can close a real gap."]}, "run_times": {"this_calculation": ["r²SCAN single point (20 atoms, 27 k-points): 13 s on 4 vCPUs (AMD EPYC 9R45).", "r²SCAN single point (20 atoms, 225 k-points): 31 s on 16 vCPUs (AMD EPYC).", "r²SCAN single point with band energies, 3 runs (20 atoms, 144 k-points): from 27 s (bands at 15 k-points) to 55 s (bands at 71 k-points) on 16 vCPUs (AMD EPYC), summing to 1.9 min.", "HSE06 single point with band energies (20 atoms, 36 k-points, bands at 1 k-point): 2.6 min on 32 vCPUs (AMD EPYC).", "Together these used 2.0 vCPU-hours."]}}